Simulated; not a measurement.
{"formula": "MnPd5Ga", "space_group": "P4/mmm", "property": "relaxed structure and formation energy", "method": {"name": "r²SCAN", "program": "dft", "known_error": "On magnetic metals in our tests, it missed measured formation enthalpies by 0.08 eV per atom and volumes by 2% on average. Its competing phases and elements may have used any of our builds. Put on one zero, their energies agreed within 0.13 meV per atom in nine of ten, but about one magnetic run in fifty ended in another state."}, "notes": ["A learned potential took the relaxation's first steps, and DFT finished it. No distortion of lower symmetry was looked for, except any that an order of spins or orbitals brings, so the crystal may be unstable against one.", "The hull is built from a list of measured and predicted phases of these elements, in the same method. Most of those were relaxed by a learned potential and then loosely by DFT, which in a few left the potential's cell as it was.", "In our tests the cohesive energies of 22 transition metals missed by 0.4 eV per atom on average, and a compound carries its elements' errors in proportion.", "The states at the Fermi level are averaged over about 0.1 eV.", "A label such as Pd1 counts that element's sites, in the structure's order.", "Our list of phases has no other structure of this formula, so none was compared.", "r²SCAN can give a metal moments that are too large, or that the real one lacks, and can choose the wrong order."], "structure": {"cell": {"a": 3.984, "c": 6.858}, "sites": [["Mn", "1a", 0, 0, 0], ["Pd", "1c", 0.5, 0.5, 0], ["Pd", "4i", 0, 0.5, 0.2794], ["Ga", "1d", 0.5, 0.5, 0.5]], "relaxed_in": "r²SCAN", "before_relaxation": {"source": "a calculated one from the Alexandria database", "space_group": "P4/mmm", "cell": {"a": 3.992, "c": 6.974}, "sites": [["Mn", "1a", 0, 0, 0], ["Pd", "1c", 0.5, 0.5, 0], ["Pd", "4i", 0, 0.5, 0.2777], ["Ga", "1d", 0.5, 0.5, 0.5]]}}, "values": {"formation_energy_eV_per_atom": -0.42, "energy_above_hull_meV_per_atom": 67, "cohesive_energy_eV_per_atom": 4.22, "band_gap_eV": 0.0, "states_at_fermi_level_per_eV_per_atom": 0.44, "unenhanced_sommerfeld_coefficient_mJ_per_K2_per_mol_of_atoms": 1.04, "density_g_per_cm3": 10.02, "volume_Å3_per_atom": 15.55, "magnetic_order": "antiferromagnetic", "kind_of_order_is_decided_in_this_method": true, "net_moment_μB_per_formula_unit": 0.0, "dimensions_of_bonding": 3, "is_polar": false, "nearest_neighbours_Å": {"Pd–Ga": 2.5, "Mn–Pd": 2.76, "Pd–Pd": 2.76}, "neighbours": {"Mn": "12 Pd (8 at 2.76 and 4 at 2.82 Å) [cuboctahedron]", "Pd1": "8 Pd at 2.76 Å and 4 Mn at 2.82 Å [cuboctahedron]", "Pd2": "2 Ga at 2.50 Å (106° apart), 2 Mn at 2.76 Å and 7 Pd (2 at 2.76, 4 at 2.82 and 1 at 3.03 Å)", "Ga": "8 Pd at 2.50 Å [cube]"}, "shortest_distances_of_other_pairs_Å": {"Mn–Mn": 3.98, "Ga–Ga": 3.98}, "lowest_mixture_of_other_formulas": [{"formula": "Pd13Ga5", "space_group": "C2/m", "share_of_atoms": 0.514, "formation_energy_eV_per_atom": -0.558, "structure_is_from": "the Materials Project"}, {"formula": "MnPd2", "space_group": "Pnma", "share_of_atoms": 0.257, "formation_energy_eV_per_atom": -0.454, "structure_is_from": "the Materials Project"}, {"formula": "MnPd3", "space_group": "I4/mmm", "share_of_atoms": 0.229, "formation_energy_eV_per_atom": -0.364, "structure_is_from": "the Materials Project"}], "energy_above_that_mixture_meV_per_atom": 67}, "notes_on_the_results": {"notes": ["The formation energy is relative to antiferromagnetic δ-Mn (lower in r²SCAN than its usual form), fcc Pd (ferromagnetic in r²SCAN, unlike the real metal; the moments lower that metal by about 10 meV per Pd atom) and α-Ga."]}, "run_times": {"relaxation_and_ground_state": ["The learned potential PET-OMat, first guess at the structure, which DFT may not use (7 atoms): 7 s on 4 vCPUs (AMD EPYC).", "r²SCAN single point, 9 runs (spin-polarised): from 18 s (7 atoms, 96 k-points) to 49 s (7 atoms, 810 k-points) on 4 vCPUs (Intel Xeon), summing to 4.5 min.", "r²SCAN single point, 3 runs (14 atoms, spin-polarised): from 9 s (216 k-points, light settings) to 11 s (392 k-points) on 16 vCPUs (AMD EPYC), summing to 31 s.", "r²SCAN relaxation (7 atoms, 384 k-points, spin-polarised, 6 steps): 11 s on 16 vCPUs (AMD EPYC).", "r²SCAN single point (14 atoms, 392 k-points, spin-polarised): 58 s on 16 vCPUs (AMD EPYC).", "r²SCAN single point with band energies (14 atoms, 392 k-points, bands at 123 k-points, spin-polarised): 28 s on 16 vCPUs (AMD EPYC).", "Together these used 53 vCPU-minutes."]}}